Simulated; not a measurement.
{"formula": "Y6Cu5", "space_group": "Immm", "property": "orbital make-up of the electronic states", "method": {"name": "r²SCAN, with Löwdin's projections of the states", "program": "our DFT code", "known_error": "In our tests on 61 crystals, our DFT code and VASP agreed within 0.05 eV on a centre and 1 point on a share nine times in ten, but another choice of orbitals often changes a share by 10 to 60% of itself, and typically moves a centre by 0.1 eV, or by 0.3 for an early metal's d and 0.7 for a metal's p."}, "notes": ["Our DFT code projects the states on free atoms' orbitals, made orthogonal by Löwdin's method, and our own script averages over energy, so counts and shares are approximate.", "A shell's centre is the mean energy of the middle 80% of its filled states, over all its element's atoms, and its marks are the means around their 10% and 90% points. Its count includes its share of the bonds, so a formally empty shell has one too.", "Energies are from the Fermi level, and states are counted down to −12 eV, or −17 for Y 4d. A shell may have gaps between its marks, so its centre is a mean and needn't be a level. Weight in a distant band can pull a mark far out, and the centre too.", "Densities of states are of both spins, and are converged to about 5%, except beside narrow peaks and in dips. Those at the Fermi level are averaged over about 0.1 eV, so beside a steep edge they take in its tail.", "The rest of the states lies in shells that aren't named, such as most elements' outer s, or in no orbital, as between the atoms. Most metals' empty p shells aren't projected on, so their neighbours' counts and shares take in part of that weight.", "The d shell of Y is wide enough to take in part of the neighbours' states, so its weight in the filled states and at the Fermi level can be too high."], "values": {"filled_shells": {"Y 4d": {"electrons_per_atom": 2.2, "centre_eV": -1.83, "lower_mark_eV": -4.0, "upper_mark_eV": -0.3}, "Cu 3d": {"electrons_per_atom": 9.7, "centre_eV": -3.24, "lower_mark_eV": -3.6, "upper_mark_eV": -2.8}}, "states_at_the_fermi_level_per_eV_per_atom": 0.68, "mean_states_per_eV_per_atom_in_ranges_from_the_fermi_level": {"−1.5 to 0 eV": 0.64, "−0.3 to 0 eV": 0.63, "0 to 0.3 eV": 0.65, "0 to 1.5 eV": 0.82}, "shares_at_the_fermi_level_percent": {"Y 4d": 70, "Cu 3d": 7, "the rest": 22}, "states_at_the_fermi_level_per_eV_per_atom_of_its_element": {"Y 4d": 0.88, "Cu 3d": 0.11}}, "structure": {"cell": {"a": 4.855, "b": 6.944, "c": 14.588}, "sites": [["Y", "4g", 0, 0.2481, 0], ["Y", "8l", 0, 0.2497, 0.3351], ["Cu", "2b", 0, 0.5, 0.5], ["Cu", "4i", 0, 0, 0.1703], ["Cu", "4j", 0.5, 0, 0.3263]], "relaxed_in": "r²SCAN", "starting_structure": "a calculated one from the Alexandria database"}, "ground_state": {"method": "r²SCAN", "program": "our DFT code", "energy_above_hull_meV_per_atom": 71, "magnetic_order": "none"}, "notes_on_the_results": {"notes": ["Within 1.5 eV of the Fermi level the density of states, per eV and atom and averaged over about 0.1 eV, is highest (1.61) at +0.60 eV. It stays above half of that from +0.38 to +1.03 eV. Within 1.5 eV of the Fermi level it is lowest (0.23) at +1.35 eV."]}, "run_times": {"this_property": ["Our DFT code, r²SCAN single point with density of states (11 atoms, 8×8×8 k-mesh, 14×14×14 k-mesh for the density of states): 91 s on 16 vCPUs (Intel Xeon)."]}}